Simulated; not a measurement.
{"formula": "C15H12N2O", "space_group": "P2_1", "property": "electric field gradients and quadrupole couplings", "method": {"name": "r²SCAN+rVV10", "program": "dft", "known_error": "In our tests on 74 crystals, 83 quadrupole couplings of various elements lay typically 10% from the measured ones, and within 25% four times in five, though small ones can be far off."}, "notes": ["The gradients are for atoms at rest. Vzz is the tensor's principal value of largest size. A coupling is the size of eQVzz/h, for the isotope's tabulated quadrupole moment Q (Stone, IAEA, INDC(NDS)-0833, 2021). A site's number counts its element's sites in the structure's order.", "Our tests had no ²H, and no ¹⁴N in a molecule. Where water or a CH₃, NH₃ or NH₄ group turns, a measured coupling is an average, and can be far smaller.", "The remaining notes are on the crystal's structure and ground state.", "In a crystal of molecules, the gap in r²SCAN+rVV10 was typically 35 to 45% narrower than by G₀W₀ in our tests."], "structure": {"cell": {"a": 4.99, "b": 11.004, "c": 10.233, "beta": 97.59}, "sites": [["C", "2a", 0.0074, 0, 0.4851], ["C", "2a", 0.0243, 0.8365, 0.8967], ["C", "2a", 0.0332, 0.1764, 0.331], ["C", "2a", 0.0581, 0.915, 1.0037], ["C", "2a", 0.1091, 0.405, 0.8985], ["C", "2a", 0.1763, 0.2468, 0.1122], ["C", "2a", 0.2238, 0.1645, 0.2272], ["C", "2a", 0.2652, 0.6273, 0.249], ["C", "2a", 0.2733, 0.7197, 0.344], ["C", "2a", 0.3078, 0.3154, 0.9058], ["C", "2a", 0.341, 0.2364, 0.012], ["C", "2a", 0.3384, 0.1298, 0.5383], ["C", "2a", 0.3443, 0.0352, 0.6319], ["C", "2a", 0.4555, 0.5347, 0.2591], ["C", "2a", 0.4728, 0.7233, 0.4523], ["H", "2a", 0.0144, 0.2721, 0.3593], ["H", "2a", 0.0844, 0.4665, 0.8152], ["H", "2a", 0.1047, 0.6283, 0.1664], ["H", "2a", 0.1704, 0.648, 0.7111], ["H", "2a", 0.1492, 0.8477, 0.8188], ["H", "2a", 0.1738, 0.4627, 0.5704], ["H", "2a", 0.1193, 0.7897, 0.333], ["H", "2a", 0.2146, 0.9838, 0.0109], ["H", "2a", 0.4365, 0.3077, 0.8288], ["H", "2a", 0.4463, 0.4633, 0.1856], ["H", "2a", 0.4962, 0.1669, 0.0196], ["H", "2a", 0.4751, 0.7944, 0.5258], ["O", "2a", 0.4072, 0.0901, 0.2397], ["N", "2a", 0.1194, 0.1047, 0.446], ["N", "2a", 0.1344, 0.9549, 0.5949]], "relaxed_in": "r²SCAN+rVV10", "starting_structure": "a measured one from the Crystallography Open Database"}, "values": {"sites": {"C1": {"Vzz_1e21_V_per_m2": -2.35, "asymmetry": 0.18}, "C2": {"Vzz_1e21_V_per_m2": 3.43, "asymmetry": 0.11}, "C3": {"Vzz_1e21_V_per_m2": 3.23, "asymmetry": 0.29}, "C4": {"Vzz_1e21_V_per_m2": 3.07, "asymmetry": 0.05}, "C5": {"Vzz_1e21_V_per_m2": 3.47, "asymmetry": 0.14}, "C6": {"Vzz_1e21_V_per_m2": 2.22, "asymmetry": 0.48}, "C7": {"Vzz_1e21_V_per_m2": 4.94, "asymmetry": 0.15}, "C8": {"Vzz_1e21_V_per_m2": 2.52, "asymmetry": 0.06}, "C9": {"Vzz_1e21_V_per_m2": 2.59, "asymmetry": 0.07}, "C10": {"Vzz_1e21_V_per_m2": 3.26, "asymmetry": 0.04}, "C11": {"Vzz_1e21_V_per_m2": 3.41, "asymmetry": 0.12}, "C12": {"Vzz_1e21_V_per_m2": -2.64, "asymmetry": 0.11}, "C13": {"Vzz_1e21_V_per_m2": -2.09, "asymmetry": 0.5}, "C14": {"Vzz_1e21_V_per_m2": 2.5, "asymmetry": 0.23}, "C15": {"Vzz_1e21_V_per_m2": 2.16, "asymmetry": 0.31}, "H1": {"Vzz_1e21_V_per_m2": 2.35, "asymmetry": 0.11, "isotope": "2H", "quadrupole_coupling_size_MHz": 0.162, "highest_NQR_line_MHz": 0.126}, "H2": {"Vzz_1e21_V_per_m2": 2.95, "asymmetry": 0.06, "isotope": "2H", "quadrupole_coupling_size_MHz": 0.204, "highest_NQR_line_MHz": 0.156}, "H3": {"Vzz_1e21_V_per_m2": 2.89, "asymmetry": 0.07, "isotope": "2H", "quadrupole_coupling_size_MHz": 0.2, "highest_NQR_line_MHz": 0.153}, "H4": {"Vzz_1e21_V_per_m2": 2.54, "asymmetry": 0.09, "isotope": "2H", "quadrupole_coupling_size_MHz": 0.176, "highest_NQR_line_MHz": 0.136}, "H5": {"Vzz_1e21_V_per_m2": 2.84, "asymmetry": 0.09, "isotope": "2H", "quadrupole_coupling_size_MHz": 0.196, "highest_NQR_line_MHz": 0.151}, "H6": {"Vzz_1e21_V_per_m2": 2.83, "asymmetry": 0.1, "isotope": "2H", "quadrupole_coupling_size_MHz": 0.196, "highest_NQR_line_MHz": 0.152}, "H7": {"Vzz_1e21_V_per_m2": 2.93, "asymmetry": 0.07, "isotope": "2H", "quadrupole_coupling_size_MHz": 0.203, "highest_NQR_line_MHz": 0.155}, "H8": {"Vzz_1e21_V_per_m2": 2.88, "asymmetry": 0.06, "isotope": "2H", "quadrupole_coupling_size_MHz": 0.199, "highest_NQR_line_MHz": 0.152}, "H9": {"Vzz_1e21_V_per_m2": 2.82, "asymmetry": 0.06, "isotope": "2H", "quadrupole_coupling_size_MHz": 0.195, "highest_NQR_line_MHz": 0.149}, "H10": {"Vzz_1e21_V_per_m2": 2.9, "asymmetry": 0.06, "isotope": "2H", "quadrupole_coupling_size_MHz": 0.201, "highest_NQR_line_MHz": 0.153}, "H11": {"Vzz_1e21_V_per_m2": 2.85, "asymmetry": 0.03, "isotope": "2H", "quadrupole_coupling_size_MHz": 0.197, "highest_NQR_line_MHz": 0.149}, "H12": {"Vzz_1e21_V_per_m2": 2.85, "asymmetry": 0.07, "isotope": "2H", "quadrupole_coupling_size_MHz": 0.197, "highest_NQR_line_MHz": 0.151}, "O": {"Vzz_1e21_V_per_m2": -17.8, "asymmetry": 0.25, "isotope": "17O", "quadrupole_coupling_size_MHz": 11.0, "highest_NQR_line_MHz": 3.26}, "N1": {"Vzz_1e21_V_per_m2": -6.68, "asymmetry": 0.14, "Vzz_axis": "at 90° to its shortest bond (to C)", "isotope": "14N", "quadrupole_coupling_size_MHz": 3.3, "highest_NQR_line_MHz": 2.59}, "N2": {"Vzz_1e21_V_per_m2": -7.13, "asymmetry": 0.26, "Vzz_axis": "at 50° to its shortest bond (to C)", "isotope": "14N", "quadrupole_coupling_size_MHz": 3.53, "highest_NQR_line_MHz": 2.87}}}, "ground_state": {"method": "r²SCAN+rVV10", "program": "dft", "energy_above_hull_meV_per_atom": 196, "magnetic_order": "none"}, "notes_on_the_results": {"notes": ["By Löwdin's projections, N1's p orbital along the axis of Vzz holds 1.51 electrons, and the two across it 1.19 each on average; N2's p orbital along the axis of Vzz holds 1.56 electrons, and the two across it 1.19 each on average. These counts move charge from anions to cations, so they compare only between sites with like neighbours, and to about 0.03 electron. In our tests such counts followed large changes of a gradient, but not always those of about 10%."]}, "run_times": {"this_property": ["r²SCAN+rVV10 single point with electric field gradients (60 atoms, 72 k-points): 34 s on 16 vCPUs (Intel Xeon).", "r²SCAN+rVV10 single point (60 atoms, 72 k-points): 53 s on 16 vCPUs (Intel Xeon).", "Together these used 23 vCPU-minutes."]}}